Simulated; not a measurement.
{"formula": "Sn", "space_group": "P6_3/mmc", "property": "band gap", "method": {"name": "HSE06, without phonons or spin–orbit coupling, but for the values that name the coupling", "program": "dft", "known_error": "In our tests HSE06 closed several narrow gaps, of up to 0.3 eV, and an optical one of 0.75 eV. A zero can also be false where the real crystal has a lower symmetry."}, "caution": "The crystal's structure or ground state is in some doubt; see the notes after the results.", "values": {"band_gap_eV": 0.0, "band_gap_with_spin_orbit_eV": 0.0}, "measured": ["Measured on Sn (α): band gap 0.0 eV (300 K, direct).", "Measured on Sn (α (gray tin)): band gap 0.0 eV.", "Measured on Sn (α, Fd-3m): band gap 0.0 eV (0 K)."], "structure": {"cell": {"a": 4.629, "c": 7.623}, "sites": [["Sn", "4f", "1/3", "2/3", 0.0629]], "relaxed_in": "r²SCAN", "starting_structure": "a calculated one from the Alexandria database"}, "ground_state": {"method": "r²SCAN", "program": "dft", "energy_above_hull_meV_per_atom": 17, "band_gap_eV": 0.0, "band_gap_with_spin_orbit_eV": 0.0, "magnetic_order": "none"}, "notes_on_the_results": {"notes": ["The bands touch, cross or nearly do, so any gap is under 0.05 eV.", "The band edges aren't followed once the gap has closed, so how far the bands overlap or have crossed is unknown.", "When HSE06 is made self-consistent with spin–orbit coupling, any gap is still under 0.05 eV.", "The remaining notes are on the crystal's structure and ground state.", "Another structure of this formula, a measured one (COD 9008568) in space group Fd-3m, lies 17 meV per atom below the crystal.", "The ground state's bands, in r²SCAN, touch or overlap only slightly, and that functional can close a real gap."]}, "run_times": {"this_property": ["HSE06 single point with band energies (4 atoms, 144 k-points, bands at 3 k-points): 15 s on 16 vCPUs (AMD EPYC).", "HSE06+SOC single point with band energies, 2 runs (4 atoms, 144 k-points): 63 s (bands at 1 k-point) and 2.0 min (bands at 3 k-points) on 16 vCPUs (AMD EPYC).", "Together these used 54 vCPU-minutes."]}}